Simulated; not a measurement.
{"formula": "TaNiTe5", "space_group": "Cmcm", "property": "Seebeck coefficient against doping and temperature", "of": {"carriers": "electrons"}, "method": {"name": "Boltzmann equation at a constant relaxation time, on r²SCAN's bands with spin–orbit coupling and without rVV10", "program": "The DFT code and BoltzTraP2 26.3.1", "known_error": "In our tests on six undoped semimetals at 300 K, it had the wrong sign in four, and missed the measured coefficients by 9 to 177 μV/K. In later tests with the DFT code on ScAs and WSi₂, whose bands overlap by over 1 eV, it had the right signs, and missed their small coefficients by up to 7 μV/K. Our only test on a doped crystal whose bands overlap by over 0.1 eV in r²SCAN was Cu₃SbSe₄, which is really a semiconductor, and there it missed measured coefficients by up to 340 μV/K. Our checks add no k-points between the lines that a note describes, so a value can occasionally be off by several times what they show, above all where many bands cross near an edge, as in a supercell."}, "notes": ["Each mass is that of one parabolic band with as many electrons and the same conductivity or Seebeck coefficient. Those are of the electrons alone, and count the undoped crystal's own among them.", "The values without an axis are for grains of all orientations side by side.", "While one sign of carrier conducts, the coefficient depends on how the relaxation time changes with energy, and not on its length. The second set of values has scattering in proportion to the density of states, which in doped crystals missed measurements by more, nearly always falling short, and sometimes had the wrong sign. Among undoped semimetals it had the measured sign in CoSi, NbP, NbAs, TaAs and ScAs, but on r²SCAN's bands not in Fe₂VAl.", "Doping only moves the Fermi level in the static crystal's bands, which is crude at 10²¹ per cm³. Phonon drag and polarons are left out, and whether the crystal can be so doped or so heated isn't calculated."], "caution": "Some of these results are doubtful; see the notes after them.", "structure": {"cell": {"a": 3.682, "b": 13.438, "c": 15.102}, "sites": [["Ni", "4a", 0, 0, 0], ["Ta", "4c", 0, 0.4884, 0.25], ["Te", "4c", 0, 0.8298, 0.25], ["Te", "8f", 0, 0.0993, 0.1446], ["Te", "8f", 0, 0.3957, 0.0741]], "relaxed_in": "r²SCAN+rVV10", "starting_structure": "a calculated one from the Materials Project"}, "values": {"net_doping_per_cm3": [1e+18, 1e+19, 1e+20, 1e+21], "seebeck_coefficient_microvolt_per_K": {"300 K": [-2, -2, -2, 0], "600 K": [-4, -4, -3, -4], "900 K": [-5, -5, -5, -7]}, "seebeck_coefficient_with_scattering_by_density_of_states_microvolt_per_K": {"300 K": [-1, -1, 0, 5], "600 K": [-4, -4, -3, 3], "900 K": [-9, -9, -8, 0]}, "seebeck_coefficient_by_axis_microvolt_per_K": {"a": {"300 K": [1, 1, 1, 3], "600 K": [2, 2, 2, 7], "900 K": [5, 5, 5, 11]}, "b": {"300 K": [15, 15, 15, 7], "600 K": [24, 24, 24, 14], "900 K": [31, 31, 31, 21]}, "c": {"300 K": [-13, -13, -12, -8], "600 K": [-24, -24, -24, -31], "900 K": [-38, -38, -39, -48]}}, "conductivity_over_relaxation_time_1e18_per_ohm_m_s": {"300 K": [150, 150, 150, 150], "600 K": [150, 150, 150, 150], "900 K": [150, 150, 150, 150]}, "conductivity_over_relaxation_time_by_axis_1e18_per_ohm_m_s": {"a": {"300 K": [300, 300, 300, 290], "600 K": [290, 290, 290, 290], "900 K": [290, 290, 290, 280]}, "b": {"300 K": [29, 29, 29, 25], "600 K": [30, 30, 29, 26], "900 K": [31, 31, 30, 27]}, "c": {"300 K": [120, 120, 120, 130], "600 K": [120, 120, 120, 140], "900 K": [120, 120, 120, 150]}}, "undoped_seebeck_coefficient_microvolt_per_K": {"300 K": -2, "600 K": -4, "900 K": -5}, "undoped_seebeck_coefficient_with_scattering_by_density_of_states_microvolt_per_K": {"300 K": -1, "600 K": -4, "900 K": -9}, "undoped_seebeck_coefficient_by_axis_microvolt_per_K": {"a": {"300 K": 1, "600 K": 2, "900 K": 5}, "b": {"300 K": 15, "600 K": 24, "900 K": 31}, "c": {"300 K": -13, "600 K": -24, "900 K": -38}}, "undoped_conductivity_over_relaxation_time_1e18_per_ohm_m_s": {"300 K": 150, "600 K": 150, "900 K": 150}, "undoped_conductivity_over_relaxation_time_by_axis_1e18_per_ohm_m_s": {"a": {"300 K": 300, "600 K": 290, "900 K": 290}, "b": {"300 K": 29, "600 K": 30, "900 K": 31}, "c": {"300 K": 120, "600 K": 120, "900 K": 120}}, "undoped_carriers_of_each_sign_per_cm3": {"300 K": 2.9e+21, "600 K": 2.9e+21, "900 K": 3e+21}, "fermi_level_above_the_conduction_band_bottom_eV": {"300 K": [1.15, 1.16, 1.17, 1.26], "600 K": [1.15, 1.16, 1.16, 1.25], "900 K": [1.16, 1.16, 1.17, 1.25]}, "conductivity_mass_in_electron_masses": {"300 K": [1.8, 1.8, 1.8, 1.8], "600 K": [1.7, 1.7, 1.7, 1.7], "900 K": [1.7, 1.7, 1.7, 1.6]}, "seebeck_mass_in_electron_masses": {"300 K": [0.47, 0.47, 0.5, null], "600 K": [0.61, 0.62, 0.66, 1.3], "900 K": [0.81, 0.81, 0.85, 1.3]}, "highest_power_factor_over_relaxation_time_1e10_W_per_m_K2_s": {"300 K": 0.061, "600 K": null, "900 K": 0.82}, "doping_at_that_power_factor_per_cm3": {"300 K": 1e+17, "600 K": null, "900 K": 1e+21}, "seebeck_coefficient_at_that_power_factor_microvolt_per_K": {"300 K": -2, "600 K": null, "900 K": -7}, "overlap_of_these_bands_eV": 2.04}, "ground_state": {"method": "r²SCAN+rVV10", "program": "dft", "energy_above_hull_meV_per_atom": 0, "magnetic_order": "none"}, "notes_on_the_results": {"notes": ["The undoped crystal's own electrons and holes change the coefficient by 10 μV/K or more up to 10²⁰ per cm³ at 300 K, up to 10²⁰ at 600 K and up to 10²¹ at 900 K, and the second set's often at heavier doping and lower temperature too. Those values hang on the overlap, and on giving electrons and holes the same relaxation time. r²SCAN can close a real gap. HSE06 gives these bands no gap.", "The bands have an overlap of 2.04 eV, against an overlap of 1.95 eV without spin–orbit coupling. A narrow gap or an overlap can change much with the method, and these results with it.", "The sums count the calculated bands' states within 1.2 eV of the band edges, with BoltzTraP2's limit on the Fermi function's argument (fd._FD_XMAX) set to 60. For the second set, our script finds the mean squared velocity at each energy in bins of 0.005 meV, on up to eight randomly shifted k-meshes.", "BoltzTraP2 interpolated the bands from 2,490 k-points that symmetry leaves distinct, and misses further points in and around the overlap by about 4 meV. The crystal's lattice planes lie up to 15.1 Å apart, so each k-point near a band edge was put on a line of 12 across the zone, at right angles to those planes. As a check, the sums were repeated with lines of half as many, and with a Fourier series that is smoother from one line to the next, and on a coarser mesh of the interpolated bands, each time with other random shifts. That changes the given tables of Seebeck coefficients and conductivities by 2% or less, with a coefficient's size taken as at least 86 μV/K and at most 500. Any that it changes by over 5%, or doesn't give, is null, as is an axis's coefficient wherever its conductivity is. So is any mass or power factor that rests on one, or itself changes by over 10%, or whose best doping isn't settled.", "If the real crystal has a gap, even HSE06 may leave it too narrow or closed, since the structure was relaxed without one, which can move the bonds that set it.", "The undoped values hang on the overlap, and the coefficient above all on the assumption that electrons and holes have the same relaxation time.", "The highest power factor is sought among the dopings of 10¹⁷ to 10²¹ per cm³ that give the coefficient the carriers' own sign, and leave the Fermi level within 0.5 eV of the overlap. At 300 and 900 K it is still rising at one of those limits. At 300 and 900 K its coefficient is under 100 μV/K in size, so the carriers' own conduction of heat would leave a poor thermoelectric."]}, "run_times": {"this_property": ["r²SCAN single point (14 atoms, 24 k-points): 13 s on 4 vCPUs (AMD EPYC).", "r²SCAN single point (14 atoms, 324 k-points): 16 s on 16 vCPUs (AMD EPYC).", "r²SCAN single point with band energies (14 atoms, 225 k-points, bands at 124 k-points): 22 s on 16 vCPUs (AMD EPYC).", "r²SCAN+SOC single point with band energies, 7 runs (14 atoms, 160 k-points): from 62 s (bands at 40 k-points) to 2.5 min (bands at 128 k-points) on 16 vCPUs, summing to 13 min.", "r²SCAN+SOC single point with band energies, 10 runs (14 atoms, 160 k-points): from 3.1 min (bands at 170 k-points) to 12 min (bands at 171 k-points) on 16 vCPUs (Intel Xeon), summing to 68 min.", "BoltzTraP2, band interpolation and Boltzmann transport, 3 runs (14 atoms, 27 bands): from 3.2 min (2,043 irreducible k-points) to 3.8 min (2,490 irreducible k-points) on 16 vCPUs, summing to 11 min.", "BoltzTraP2, band interpolation and Boltzmann transport (14 atoms, 27 bands, 2,490 irreducible k-points): 2.0 min on 4 vCPUs (AMD EPYC).", "Together these used 25 vCPU-hours."]}}